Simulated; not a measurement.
{"formula": "CsBa2(N3)5", "space_group": "Pnma", "property": "orbital make-up of the electronic states", "method": {"name": "r²SCAN, with Löwdin's projections of the states", "program": "our DFT code", "known_error": "In our tests on 61 crystals, our DFT code and VASP agreed within 0.05 eV on a centre and 1 point on a share nine times in ten, but another choice of orbitals often changes a share by 10 to 60% of itself, and typically moves a centre by 0.1 eV, or by 0.3 for an early metal's d and 0.7 for a metal's p."}, "notes": ["Our DFT code projects the states on free atoms' orbitals, made orthogonal by Löwdin's method, and our own script averages over energy, so counts and shares are approximate.", "A shell's centre is the mean energy of the middle 80% of its filled states, over all its element's atoms, and its marks are the means around their 10% and 90% points. Its count includes its share of the bonds, so a formally empty shell has one too.", "What a shell has below the lowest energy that is counted, as in the 2s bands of N, O and F, is left out, so its count can be short.", "Energies are from the valence-band top, and states are counted down to −12 eV, or −17 for Cs 5p and Ba 5p. A shell may have gaps between its marks, so its centre is a mean and needn't be a level. Weight in a distant band can pull a mark far out, and the centre too.", "The shares of the highest filled and the lowest empty state are means over any states that are degenerate with them. Those within 0.3 eV can differ, since a flatter band nearby can outweigh that state.", "The rest of the states lies in shells that aren't named, such as most elements' outer s, or in no orbital, as between the atoms. Most metals' empty p shells aren't projected on, so their neighbours' counts and shares take in part of that weight.", "The empty d shell of Ba is projected on for the shares, and not for the counts.", "The empty d shell of Cs isn't projected on, so the other atoms' shares take in part of that weight.", "The d shell of Ba is wide enough to take in part of the neighbours' states, so its weight in the filled states can be too high.", "These states are calculated without spin–orbit coupling, which would split Ba 5p and Cs 5p.", "The remaining notes are on the crystal's structure and ground state.", "r²SCAN makes azides too stable beside N₂. So an azide can seem stable though the real one would release energy by giving off N₂.", "The gap in r²SCAN is typically 20 to 30% too narrow, by our tests."], "structure": {"cell": {"a": 12.886, "b": 10.988, "c": 8.915}, "sites": [["Cs", "4c", 0.0163, 0.25, 0.1105], ["Ba", "8d", 0.1779, 0.0109, 0.5536], ["N", "4c", 0.0838, 0.25, 0.5306], ["N", "4c", 0.2097, 0.25, 0.8406], ["N", "4c", 0.2489, 0.25, 0.2876], ["N", "4c", 0.4083, 0.25, 0.0404], ["N", "4c", 0.4958, 0.25, 0.0039], ["N", "8d", 0.0233, 0.5042, 0.3182], ["N", "8d", 0.0641, 0.5375, 0.2072], ["N", "8d", 0.1055, 0.5672, 0.0965], ["N", "8d", 0.2088, 0.1431, 0.8413], ["N", "8d", 0.2517, 0.6433, 0.7876]], "relaxed_in": "r²SCAN", "starting_structure": "a measured one from the Crystallography Open Database"}, "values": {"filled_shells": {"Cs 5p": {"electrons_per_atom": 6.0, "centre_eV": -7.18, "lower_mark_eV": -7.7, "upper_mark_eV": -6.1}, "Ba 5p": {"electrons_per_atom": 6.0, "centre_eV": -11.19, "lower_mark_eV": -11.3, "upper_mark_eV": -9.7}, "N 2p": {"electrons_per_atom": 3.3, "centre_eV": -4.07, "lower_mark_eV": -7.1, "upper_mark_eV": -0.3}}, "shares_within_0.3_eV_of_the_valence_band_top_percent": {"N 2p": 97, "Ba 5d": 1, "the rest": 2}, "shares_within_0.3_eV_of_the_conduction_band_bottom_percent": {"N 2p": 55, "Ba 5d": 34, "the rest": 11}, "shares_of_the_highest_filled_state_percent": {"N 2p": 96, "Ba 5d": 1, "the rest": 2}, "shares_of_the_lowest_empty_state_percent": {"N 2p": 53, "Ba 5d": 32, "the rest": 15}}, "ground_state": {"method": "r²SCAN", "program": "our DFT code", "energy_above_hull_meV_per_atom": 43, "magnetic_order": "none"}, "notes_on_the_results": {"notes": ["The highest energy at which Cs 5p holds most of the states is −7.40 eV, and the next band begins 0.15 eV above that. The highest energy at which Ba 5p holds most of the states is −11.05 eV, and the next band begins 3.15 eV above that."]}, "run_times": {"this_property": ["Our DFT code, r²SCAN single point with density of states, 2 runs (72 atoms, 3×3×3 k-mesh, 175-point k-mesh for the density of states): 3.4 to 6.1 min each on 16 vCPUs.", "Of these, the runs added for the analysis of the shells (methods run: r²SCAN) used 98 vCPU-minutes.", "Of these, the runs added for the analysis of the band edges (methods run: r²SCAN) used 55 vCPU-minutes.", "A calculation may also rest on runs that weren't added for it."]}}